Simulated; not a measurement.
{"material": "amorphous SiO₂/largely crystalline HfO₂ with an oxide layer of 75% Ca and 25% Mg", "family": "dipole layers between amorphous silica and largely crystalline hafnia", "design": {"dopant": "Ca", "codopant": "Mg", "share": 25}, "added_cations_1e14_per_cm2": {"Ca": 5.44, "Mg": 1.81}, "method": "Learned potentials made this structure. NEP89 quenched the two films, and PET-MAD relaxed them, and then, with every mass set to 25 u, melted the middle of the stack at 5000 K, held it at 3200 K for 4.5 ps, cooled it to 1400 K in 9 ps and then to 100 K, and relaxed it. r²SCAN at 500 eV (PAW, Γ point, dipole correction) then relaxed it for up to 12 steps, towards 0.12 eV/Å. Atoms tagged 0 stayed where the potentials put them, and those tagged 2 moved as one body. The undoped stacks' and crystalline oxides' values were calculated beforehand in the DFT code, with the same PAW files. A threshold shift is the vacuum step of a blank, which is the same stack with a layer of HfO₂, less this stack's.", "check_against_measurements": "This method missed its check: for six elements, differences between mean shifts were 0.32 V off, where 0.25 was allowed and predicting no change gives 0.44. That supports a large change's direction, and not its size. The other quantities are unchecked. No measured shift was compared for Ca.", "limits": "There is no silicon channel, gate metal or fixed charge, and the layer was put at the interface by hand. The potentials have no explicit long-range electrostatics. PET-MAD's energies favour large dipoles more than r²SCAN's do, so it probably exaggerates differences between layers. The slab's free faces can set its gap. The melt's height is fixed by an assumed volume for each oxide, which the added thickness mostly repeats.", "note": "This is one small glass. Its step scatters from glass to glass by 0.6 to 1.2 V, depending on the layer, so only the mean of many is a prediction. A state's shares are as the DFT code divides it among the atoms, and another division would give other shares.", "zero_of_the_shifts": "The blank only adds HfO₂ to HfO₂, which should shift nothing, yet its vacuum step lies 0.26 ± 0.05 V from that of the stack with no layer, for an unknown cause. So the zero of these shifts is unsure by about that much, and those from the blank were mostly more negative than the measured ones.", "threshold_shift_of_all_cells_V": {"mean": -0.756, "standard_error": 0.079, "cells": 127, "mean_from_the_stack_with_no_layer": -0.495}, "r2SCAN": {"vacuum_step_hafnia_less_silica_eV": -0.289, "slab_gap_eV": 4.095, "highest_filled_state_shares": {"Si": 0.02, "O": 0.95, "Hf": 0.03, "Ca": 0.01, "Mg": 0.0}, "lowest_empty_state_shares": {"Si": 0.2, "O": 0.69, "Hf": 0.01, "Ca": 0.07, "Mg": 0.03}, "threshold_shift_V": -1.184, "largest_force_left_eV_per_angstrom": 0.109, "dopants": {"Ca": {"effective_coordination_number": 4.78, "oxygen_bond_angstrom": 2.33, "share_of_its_oxygens_on_Si": 0.67, "share_of_its_oxygens_on_Hf": 0.46}, "Mg": {"effective_coordination_number": 3.72, "oxygen_bond_angstrom": 1.955, "share_of_its_oxygens_on_Si": 0.62, "share_of_its_oxygens_on_Hf": 0.5}}, "Si_O_Si_bridges": 40, "oxygens_on_one_Si": 16, "O_O_bonds": 0}, "structure_from_the_learned_potentials": {"cell_angstrom": [10.5, 10.5, 28.0], "elements": "Si Si O O O O O Si O O Si O O O Si O O O Si O O Si Si O O O O Si O O O O Si O Si O Si O Si O O O O O Si O Si Si Si O O Si Si O O O O O O Si O O O O O Si O Si Si O Si O O O O Hf O Hf Hf Hf O O O O O O Hf Hf Hf O O O Hf Hf Hf O O O O O Hf O O O O Hf Hf O O Hf O Hf O O O Hf Hf O O O Hf Hf O O Hf O Hf Hf O Hf O Hf O O O O O O O O O O O O Ca Ca Ca Ca Mg O O O Ca Mg O O O O Ca O", "tags": "0001110101000000110010010001101100011110110111111000000001011011000101102221221221121121121221121121222211112222121212121211112221221111111122221111111111111111", "positions_angstrom": [[7.484, 8.54, 6.096], [7.099, 0.85, 6.085], [1.597, 6.34, 5.754], [5.699, 0.435, 12.122], [4.15, 6.04, 18.696], [8.21, 0.074, 11.527], [4.735, 9.194, 8.763], [1.099, 7.61, 14.483], [6.748, 2.186, 5.218], [10.028, 1.862, 11.176], [2.865, 2.581, 6.221], [6.34, 3.605, 7.329], [8.898, 7.745, 6.143], [1.711, 3.65, 5.784], [1.023, 4.974, 6.396], [5.766, 0.5, 6.985], [0.958, 6.53, 10.427], [8.158, 4.603, 12.111], [5.43, 6.338, 5.86], [4.28, 2.982, 5.581], [7.157, 2.415, 10.915], [6.027, 9.98, 8.235], [9.657, 0.68, 7.915], [10.192, 4.438, 9.934], [5.428, 6.012, 7.475], [2.886, 7.628, 7.711], [1.308, 4.886, 7.998], [0.684, 3.464, 15.286], [2.678, 8.96, 10.16], [9.919, 5.189, 6.204], [6.551, 0.288, 9.525], [1.099, 3.934, 16.873], [6.574, 5.019, 8.112], [10.076, 2.051, 8.709], [5.82, 3.424, 5.788], [1.656, 2.676, 10.033], [6.825, 0.812, 11.063], [4.606, 2.378, 14.278], [8.654, 7.532, 15.348], [6.456, 7.503, 5.43], [3.544, 4.474, 9.975], [2.218, 2.898, 15.006], [7.07, 8.876, 7.644], [9.894, 7.558, 14.319], [7.02, 4.018, 11.151], [6.714, 4.742, 9.694], [3.123, 2.412, 13.724], [4.131, 3.704, 11.332], [9.686, 0.228, 10.888], [3.097, 2.569, 7.821], [2.08, 8.963, 5.625], [1.762, 10.338, 6.455], [2.645, 7.499, 6.106], [8.332, 1.097, 7.105], [2.472, 10.2, 7.899], [7.482, 9.965, 5.285], [10.321, 6.966, 8.154], [7.777, 6.142, 15.345], [4.007, 6.961, 5.417], [0.483, 5.758, 9.142], [1.466, 7.384, 12.94], [2.395, 1.121, 5.7], [9.604, 10.257, 9.281], [3.075, 3.604, 12.549], [0.201, 0.15, 6.785], [9.241, 6.435, 7.033], [7.943, 5.784, 7.725], [0.061, 2.832, 9.981], [3.154, 8.936, 8.633], [0.237, 9.872, 11.732], [3.055, 3.018, 9.349], [5.884, 4.93, 5.132], [5.575, 4.15, 20.851], [5.577, 7.651, 20.845], [8.103, 0.657, 21.046], [0.405, 7.677, 18.723], [8.1, 7.655, 21.042], [4.319, 0.65, 22.429], [5.273, 0.661, 18.671], [9.568, 4.153, 22.441], [2.849, 7.647, 21.036], [1.605, 6.404, 15.416], [4.412, 6.325, 15.872], [0.328, 0.663, 20.847], [3.997, 0.933, 16.969], [1.444, 5.788, 19.025], [4.32, 4.148, 22.434], [7.928, 2.302, 17.342], [2.913, 9.579, 16.688], [5.608, 2.402, 22.808], [1.477, 2.462, 19.154], [0.324, 4.151, 20.858], [9.569, 7.654, 22.43], [7.894, 5.833, 17.592], [10.477, 4.164, 18.685], [3.169, 2.396, 22.863], [1.393, 9.446, 19.283], [9.473, 9.246, 18.858], [0.36, 9.405, 22.792], [0.154, 4.539, 14.22], [1.737, 9.401, 21.324], [0.326, 7.649, 20.847], [2.853, 0.654, 21.038], [3.17, 9.398, 22.85], [6.597, 7.626, 17.362], [0.083, 0.575, 18.679], [5.167, 4.2, 18.774], [6.463, 4.345, 17.297], [8.419, 5.908, 22.862], [9.572, 0.654, 22.432], [5.579, 0.661, 20.849], [1.733, 2.401, 21.337], [9.249, 7.607, 16.909], [5.608, 9.402, 22.796], [2.101, 7.827, 17.495], [6.985, 5.903, 21.334], [2.681, 2.362, 17.529], [8.1, 4.154, 21.054], [6.691, 2.353, 19.055], [3.17, 5.903, 22.86], [5.277, 7.673, 18.86], [6.987, 9.405, 21.333], [9.091, 0.557, 17.178], [8.985, 4.151, 17.136], [7.942, 9.396, 17.539], [4.136, 2.39, 19.018], [4.317, 7.648, 22.424], [1.732, 5.898, 21.336], [8.421, 9.404, 22.86], [2.807, 5.941, 16.945], [0.359, 5.905, 22.808], [6.984, 2.404, 21.339], [1.472, 0.648, 17.148], [7.155, 2.537, 15.483], [6.704, 9.435, 19.231], [4.102, 2.245, 10.427], [6.68, 5.893, 19.274], [10.16, 2.233, 15.13], [9.442, 5.97, 18.896], [2.505, 1.049, 13.147], [8.421, 2.403, 22.868], [5.608, 5.902, 22.801], [0.36, 2.4, 22.811], [2.849, 4.15, 21.052], [8.508, 3.846, 14.342], [5.331, 4.202, 15.371], [5.797, 0.636, 14.933], [0.51, 0.374, 14.011], [1.278, 8.261, 11.247], [9.49, 2.371, 18.867], [4.207, 9.321, 18.425], [5.539, 4.208, 11.902], [10.448, 5.616, 12.315], [5.679, 7.785, 15.593], [1.48, 9.087, 15.098], [6.602, 0.465, 17.17], [4.432, 9.262, 15.472], [7.628, 8.812, 15.319], [3.644, 0.146, 11.435], [3.769, 4.043, 17.129]]}, "structure_after_r2SCAN": {"cell_angstrom": [10.5, 10.5, 28.0], "elements": "Si Si O O O O O Si O O Si O O O Si O O O Si O O Si Si O O O O Si O O O O Si O Si O Si O Si O O O O O Si O Si Si Si O O Si Si O O O O O O Si O O O O O Si O Si Si O Si O O O O Hf O Hf Hf Hf O O O O O O Hf Hf Hf O O O Hf Hf Hf O O O O O Hf O O O O Hf Hf O O Hf O Hf O O O Hf Hf O O O Hf Hf O O Hf O Hf Hf O Hf O Hf O O O O O O O O O O O O Ca Ca Ca Ca Mg O O O Ca Mg O O O O Ca O", "tags": "0001110101000000110010010001101100011110110111111000000001011011000101102221221221121121121221121121222211112222121212121211112221221111111122221111111111111111", "positions_angstrom": [[7.484, 8.54, 6.096], [7.099, 0.85, 6.085], [1.597, 6.34, 5.754], [5.657, 0.364, 12.069], [3.926, 5.949, 18.292], [8.175, 0.096, 11.518], [4.735, 9.194, 8.763], [0.771, 7.554, 14.333], [6.748, 2.186, 5.218], [10.001, 1.84, 11.159], [2.865, 2.581, 6.221], [6.34, 3.605, 7.329], [8.898, 7.745, 6.143], [1.711, 3.65, 5.784], [1.023, 4.974, 6.396], [5.766, 0.5, 6.985], [0.967, 6.529, 10.391], [8.077, 4.65, 11.998], [5.43, 6.338, 5.86], [4.28, 2.982, 5.581], [7.047, 2.422, 10.922], [6.027, 9.98, 8.235], [9.657, 0.68, 7.915], [10.166, 4.435, 9.903], [5.428, 6.012, 7.475], [2.886, 7.628, 7.711], [1.308, 4.886, 7.998], [0.492, 3.398, 15.022], [2.666, 8.941, 10.148], [9.919, 5.189, 6.204], [6.551, 0.305, 9.503], [0.916, 3.92, 16.567], [6.574, 5.019, 8.112], [10.076, 2.051, 8.709], [5.82, 3.424, 5.788], [1.636, 2.68, 10.01], [6.788, 0.808, 11.048], [4.399, 2.233, 13.985], [8.312, 7.496, 14.906], [6.456, 7.503, 5.43], [3.493, 4.52, 9.935], [1.996, 2.723, 14.798], [7.07, 8.876, 7.644], [9.597, 7.502, 13.912], [6.915, 4.026, 11.127], [6.614, 4.748, 9.683], [2.908, 2.342, 13.493], [4.044, 3.769, 11.316], [9.648, 0.209, 10.865], [3.097, 2.569, 7.821], [2.08, 8.963, 5.625], [1.762, 10.338, 6.455], [2.645, 7.499, 6.106], [8.332, 1.097, 7.105], [2.472, 10.2, 7.899], [7.482, 9.965, 5.285], [10.321, 6.966, 8.154], [7.477, 6.085, 14.917], [4.007, 6.961, 5.417], [0.479, 5.749, 9.129], [1.378, 7.29, 12.885], [2.395, 1.121, 5.7], [9.56, 10.246, 9.258], [2.924, 3.669, 12.469], [0.201, 0.15, 6.785], [9.241, 6.435, 7.033], [7.943, 5.784, 7.725], [0.044, 2.827, 9.99], [3.154, 8.936, 8.633], [0.165, 9.808, 11.685], [3.028, 3.051, 9.336], [5.884, 4.93, 5.132], [5.325, 4.083, 20.443], [5.327, 7.583, 20.436], [7.852, 0.59, 20.637], [0.198, 7.606, 18.328], [7.85, 7.588, 20.634], [4.068, 0.583, 22.02], [5.049, 0.609, 18.295], [9.318, 4.085, 22.032], [2.598, 7.58, 20.627], [1.045, 6.363, 15.368], [4.042, 6.209, 15.403], [0.078, 0.596, 20.439], [3.763, 0.853, 16.65], [1.207, 5.708, 18.66], [4.07, 4.081, 22.026], [7.714, 2.209, 16.927], [2.666, 9.521, 16.429], [5.358, 2.335, 22.4], [1.219, 2.383, 18.77], [0.074, 4.083, 20.449], [9.318, 7.586, 22.021], [7.645, 5.796, 17.175], [10.217, 4.114, 18.308], [2.919, 2.329, 22.455], [1.167, 9.406, 18.847], [9.251, 9.147, 18.429], [0.11, 9.338, 22.383], [0.064, 4.419, 13.88], [1.487, 9.334, 20.916], [0.076, 7.582, 20.438], [2.602, 0.586, 20.63], [2.92, 9.331, 22.441], [6.278, 7.553, 16.921], [-0.161, 0.508, 18.269], [4.962, 4.119, 18.362], [6.236, 4.301, 16.859], [8.169, 5.841, 22.454], [9.322, 0.587, 22.024], [5.329, 0.593, 20.441], [1.482, 2.333, 20.929], [8.908, 7.569, 16.458], [5.358, 9.334, 22.388], [2.017, 7.73, 17.232], [6.734, 5.836, 20.925], [2.474, 2.294, 17.186], [7.85, 4.086, 20.646], [6.458, 2.315, 18.639], [2.92, 5.836, 22.452], [5.011, 7.604, 18.462], [6.737, 9.338, 20.924], [8.86, 0.45, 16.765], [8.753, 4.116, 16.72], [7.691, 9.31, 17.144], [3.906, 2.331, 18.673], [4.067, 7.58, 22.015], [1.482, 5.83, 20.928], [8.171, 9.337, 22.452], [2.531, 5.819, 16.624], [0.109, 5.838, 22.4], [6.734, 2.337, 20.931], [1.223, 0.615, 16.736], [6.966, 2.446, 15.077], [6.484, 9.341, 18.824], [4.077, 2.302, 10.423], [6.454, 5.837, 18.859], [9.906, 2.223, 14.951], [9.216, 5.946, 18.457], [2.254, 1.041, 12.842], [8.171, 2.336, 22.459], [5.358, 5.835, 22.392], [0.11, 2.333, 22.403], [2.599, 4.082, 20.643], [8.353, 3.874, 14.17], [5.106, 4.156, 14.947], [5.676, 0.51, 14.557], [0.309, 0.384, 13.949], [1.269, 8.239, 11.239], [9.243, 2.307, 18.435], [3.984, 9.288, 18.12], [5.452, 4.254, 11.914], [10.246, 5.688, 12.168], [5.304, 7.684, 15.175], [1.116, 9.021, 14.956], [6.381, 0.408, 16.789], [4.109, 9.194, 15.131], [7.296, 8.772, 14.865], [3.604, 0.15, 11.335], [3.573, 3.948, 16.746]]}, "run_times": ["melt and quench of 2 cells with the learned potential PET-MAD, 64 runs (160 atoms): 1,933 to 5,438 s each on 4 vCPUs (AMD EPYC, Intel Xeon).", "r²SCAN relaxation, 127 runs (160 atoms): 93 to 488 s each on 16 vCPUs (AMD EPYC, Intel Xeon).", "HSE06 single point, 4 runs (160 atoms): 426 to 916 s each on 16 vCPUs (AMD EPYC, Intel Xeon)."]}